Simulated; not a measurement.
{"formula": "SiTe", "space_group": "Cmc2_1", "property": "electronic permittivity and Born charges", "method": {"name": "HSE06 perturbation theory, with the ions held, on the structure from r²SCAN+rVV10", "program": "dft", "known_error": "In our tests of HSE06 on 19 crystals without moments, the electronic permittivity was typically 2% from the measured one, and at worst 35% too low."}, "notes": ["Those differ slightly, which adds to the error of any difference between the runs, and can by itself fail a check.", "The indices and the reflectance, at normal incidence, hold well below the gap and above the vibrations, and the polarisability is by Clausius and Mossotti's relation. A single permittivity is a mean over directions, and the single index and the reflectance follow from the mean electronic permittivity. The principal indices are listed lowest first, and the birefringence is their spread.", "Tensors have x along a and y in the plane of a and b, and a Born tensor is that of the atom at its site's listed position, with a row for each direction of the field.", "The structure's stability wasn't tested in HSE06.", "The values leave out spin–orbit coupling.", "The remaining notes are on the crystal's structure and ground state.", "Without spin–orbit coupling, a narrow gap in r²SCAN+rVV10 of a compound of Sb, Te, Hg or Tl can be too wide as well as too narrow."], "caution": "Some of these results are doubtful; see the notes after them.", "structure": {"cell": {"a": 3.839, "b": 14.692, "c": 4.066}, "sites": [["Si", "4a", 0, 0.0414, 0], ["Te", "4a", 0, 0.3496, 0.3936]], "relaxed_in": "r²SCAN+rVV10", "starting_structure": "a calculated one from the Alexandria database"}, "values": {"electronic_permittivity": 9.69, "refractive_index": 3.11, "principal_refractive_indices": [2.892, 3.071, 3.357], "birefringence": 0.466, "reflectance_below_the_gap": 0.264, "electronic_polarisability_Å3_per_formula_unit": 10.2, "electronic_permittivity_tensor": [[11.3, 0, 0], [0, 8.36, 0], [0, 0, 9.43]], "born_charges_e": [{"site": "Si", "mean": 1.14, "tensor": [[2.03, 0, 0], [0, 0.57, -0.51], [0, -0.41, 0.82]]}, {"site": "Te", "mean": -1.14, "tensor": [[-2.03, 0, 0], [0, -0.57, 0.19], [0, 0.2, -0.82]]}]}, "ground_state": {"method": "r²SCAN+rVV10", "program": "dft", "energy_above_hull_meV_per_atom": 58, "magnetic_order": "none"}, "notes_on_the_results": {"notes": ["Light that passes straight through the layers has indices of 3.071 and 3.357, which differ by 0.286.", "Where the gap without exact exchange is narrow or closed, as it is here, HSE06's electronic permittivity can be far off."]}, "run_times": {"this_property": ["HSE06 single point (4 atoms, 72 k-points): 13 s on 16 vCPUs (AMD EPYC).", "HSE06 DFPT permittivity and Born charges with their ground state (4 atoms, 72 k-points): 6.0 min on 16 vCPUs (AMD EPYC).", "HSE06 DFPT permittivity and Born charges with their ground state (4 atoms, 324 k-points, 1,176-point k-mesh for the field's response in a reduced basis, 2,304-point k-mesh for the sum of the electric susceptibility, 3×3×3 k-mesh for the exact exchange in that response): 16 min on 32 vCPUs (AMD EPYC).", "r²SCAN DFPT permittivity and Born charges with their ground state (4 atoms, 72 k-points): 60 s on 4 vCPUs (AMD EPYC).", "r²SCAN DFPT permittivity and Born charges with their ground state (4 atoms, 336 k-points, further k-points of its own for the field's response): 66 s on 4 vCPUs (Intel Xeon 6975P-C).", "Together these used 11 vCPU-hours."]}}